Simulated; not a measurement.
{"formula": "OsSe2", "space_group": "Pa-3", "property": "relaxed structure and ground state", "method": {"name": "vdW-DF3-opt2", "program": "VASP 6.6.1", "in_general": "The crystal is relaxed with density functional theory in VASP, a plane-wave PAW code, using vdW-DF3-opt2, a nonlocal van der Waals functional, with spin. DFT starts from a learned potential's guess (PET-MAD or PET-OMat) where that lies near the starting structure, and from the starting structure too where the guess goes far. A few collinear magnetic orders are tried wherever a moment survives, and the relaxation keeps the starting symmetry unless such an order lowers it. All this is at 0 K, for perfectly ordered crystals, without zero-point energy, spin–orbit coupling or a Hubbard U. VASP gives the energies, forces and stresses, and our own optimiser moves the atoms and the cell, with the stress corrected for the finite cutoff."}, "values": {"volume_Å3_per_atom": 17.89, "density_g_per_cm3": 10.77, "formation_energy_eV_per_atom": -0.201, "band_gap_eV": 0.0, "magnetic_order": "none"}, "structure": {"cell": {"a": 5.988}, "sites": [["Os", "4a", 0, 0, 0], ["Se", "8c", 0.3771, 0.3771, 0.3771]], "relaxed_in": "vdW-DF3-opt2", "starting_structure": "a measured one from the Crystallography Open Database", "before_relaxation": {"space_group": "Pa-3", "cell": {"a": 5.946}, "sites": [["Os", "4a", 0, 0, 0], ["Se", "8c", 0.382, 0.382, 0.382]]}}, "measured": ["Measured at an unlisted temperature: a = 5.946 Å (Stassen and Heyding, Canadian Journal of Chemistry, 1968; COD 9012407). The relaxed volume is 2.1% larger. In the measured cell, the relaxed fractional coordinates put every atom within 0.05 Å of its measured place. One Se atom's nearest Se in the measured crystal lies at 2.43 Å, and in the relaxed one those two lie 2.55 Å apart. Either the calculation or the measurement may be at fault, since published coordinates are often much less sure than the cell."], "notes_on_the_results": {"notes": ["Relaxed OsSe₂: space group Pa-3, 12 atoms in the primitive cell, 17.89 Å³ per atom, 10.77 g/cm³", "Neighbours: Os has 6 Se at 2.49 Å [OsSe₆ octahedron, angles 85 to 95°]. Se has 3 Os at 2.49 Å and 1 Se at 2.55 Å.", "Formation energy: −0.201 eV per atom, from hcp Os (space group P6_3/mmc) and trigonal Se (space group P3_121).", "Magnetism: no moments. No lower state came from starting with parallel spins.", "Band gap (vdW-DF3-opt2): none, as the valence and conduction bands overlap, by at least 0.26 eV. The density of states at the Fermi level, averaged over about 0.1 eV, is 0.05 per eV per atom."]}, "run_times": {"this_calculation": ["VASP, vdW-DF3-opt2 single point, 4 runs (12 atoms): from 22 s (108 k-points, light settings) to 68 s (108 k-points, spin-polarised, light settings) on 16 vCPUs, summing to 3.1 min.", "The learned potential PET-OMat, finite-difference Hessian to precondition DFT's relaxation (12 atoms): 13 s on 4 vCPUs (AMD EPYC).", "VASP, vdW-DF3-opt2 relaxation (12 atoms, 5×5×5 k-mesh, 3 steps): 82 s on 16 vCPUs (Intel Xeon).", "VASP, vdW-DF3-opt2 single point with band energies (12 atoms, 250 k-points, bands at 130 k-points): 2.8 min on 16 vCPUs (AMD EPYC).", "Together these used 2.0 vCPU-hours."]}}